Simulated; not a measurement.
{"formula": "ScRhP", "space_group": "P-62m", "property": "electric field gradients and quadrupole couplings", "method": {"name": "r²SCAN", "program": "dft", "known_error": "In our tests on 74 crystals, 83 quadrupole couplings of various elements lay typically 10% from the measured ones, and within 25% four times in five, though small ones can be far off."}, "notes": ["The gradients are for atoms at rest. Vzz is the tensor's principal value of largest size. A coupling is the size of eQVzz/h, for the isotope's tabulated quadrupole moment Q (Stone, IAEA, INDC(NDS)-0833, 2021). A site's number counts its element's sites in the structure's order."], "caution": "Some of these results are doubtful; see the notes after them.", "values": {"sites": {"Sc": {"Vzz_1e21_V_per_m2": -0.86, "asymmetry": 0.86, "Vzz_axis": "at right angles to c (towards a neighbouring P)", "isotope": "45Sc", "quadrupole_coupling_size_MHz": 4.56, "highest_NQR_line_MHz": 0.899}, "Rh": {"Vzz_1e21_V_per_m2": -2.9, "asymmetry": 0.81}, "P1": {"Vzz_1e21_V_per_m2": -0.63, "asymmetry": 0.0}, "P2": {"Vzz_1e21_V_per_m2": -3.74, "asymmetry": 0.0}}}, "structure": {"cell": {"a": 6.401, "c": 3.818}, "sites": [["Sc", "3f", 0.419, 0, 0], ["Rh", "3g", 0.7515, 0, 0.5], ["P", "1a", 0, 0, 0], ["P", "2d", "1/3", "2/3", 0.5]], "relaxed_in": "r²SCAN", "starting_structure": "a calculated one from the Alexandria database"}, "ground_state": {"method": "r²SCAN", "program": "dft", "energy_above_hull_meV_per_atom": 7, "magnetic_order": "none"}, "notes_on_the_results": {"notes": ["At Rh, P1 and P2, a coarser mesh of k-points may change the gradient by up to a quarter, or by 0.04 × 10²¹ V/m² where it is small.", "Where the asymmetry is near 1, Vzz's sign and axis say little.", "The remaining notes are on the crystal's structure and ground state.", "The crystal lies 7 meV per atom above another structure of this formula, one built by analogy with a form of ScCoP, in space group Pnma."]}, "run_times": {"this_property": ["r²SCAN single point with electric field gradients (9 atoms, 3,549 k-points): 18 s on 16 vCPUs (AMD EPYC).", "r²SCAN single point with electric field gradients (9 atoms, 1,700 k-points): 28 s on 4 vCPUs (AMD EPYC).", "Together these used 6.7 vCPU-minutes."]}}